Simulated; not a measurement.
{"formula": "AgVBr4", "space_group": "C2/c", "property": "magnetic ground state among collinear orders", "method": {"name": "r²SCAN+U+rVV10 (U = 1 eV on V)", "program": "dft", "known_error": "On oxides and halides with a U in our tests, it told rightly whether a magnet has a net moment or is an antiferromagnet in 158 of 184, missed measured ordered moments by 0.3 μB on average, and gave an order to 10 of 11 that really have none. Its competing phases and elements may have used any of our builds. Put on one zero, their energies agreed within 0.13 meV per atom in nine of ten, but about one magnetic run in fifty ended in another state."}, "notes": ["The moments are spins alone, and a site's is that within a sphere whose radius is about 0.4 of its atom's shortest bond.", "A label such as Br1 counts that element's sites, in the structure's order.", "In our tests on five chlorides and bromides, the gap in r²SCAN with a U was up to 1.5 eV too narrow."], "caution": "Some of these results are doubtful; see the notes after them.", "structure": {"cell": {"a": 7.565, "b": 15.877, "c": 6.462, "beta": 124.75}, "sites": [["Ag", "4e", 0, 0.1974, 0.25], ["V", "4e", 0, 0.9385, 0.25], ["Br", "8f", 0.2379, 0.1739, 0.7572], ["Br", "8f", 0.2362, 0.0517, 0.2365]], "relaxed_in": "r²SCAN+U+rVV10 (U = 1 eV on V)", "starting_structure": "a calculated one from the Alexandria database"}, "values": {"magnetic_order": "ferromagnetic", "kind_of_order_is_decided_in_this_method": true, "net_moment_μB_per_formula_unit": 2.0, "magnetisation_T": 0.15, "site_moments_μB": {"V": 1.9, "Br1": -0.04, "Br2": -0.03}, "list_of_orders": [{"order": "parallel spins", "energy_meV_per_magnetic_atom": 0}, {"order": "spins opposed in none of the V–V pairs at 3.78 Å, all at 6.58 Å and half at 6.83 Å", "energy_meV_per_magnetic_atom": 2.0}, {"order": "spins opposed in none of the V–V pairs at 3.78 Å, none at 6.58 Å and all at 6.83 Å", "energy_meV_per_magnetic_atom": 2.9}, {"order": "spins opposed in 1/4 of the V–V pairs at 3.78 Å, none at 6.58 Å and half at 6.83 Å", "energy_meV_per_magnetic_atom": 4.1}, {"order": "spins opposed in all of the V–V pairs at 3.78 Å, none at 6.58 Å and none at 6.83 Å", "energy_meV_per_magnetic_atom": 12.3}]}, "ground_state": {"method": "r²SCAN+U+rVV10", "program": "dft", "energy_above_hull_meV_per_atom": 40}, "notes_on_the_results": {"notes": ["By their coarse meshes of k-points, the list's energies can be several meV off.", "This is the lowest state found from 16 collinear starts. The list's distances and energies, per V, are from rougher runs with fewer k-points, on the structure relaxed from parallel spins. With the full k-points, and relaxed only where that promised a gain, the best other state lies 2.0 meV per V higher. The list leaves out further states, from +5.5 up.", "The electrons with a U may settle in several states, and this is the lowest that a search found in this cell."]}}